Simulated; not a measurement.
{"formula": "ScZr2Ga9", "space_group": "P4/mmm", "property": "electric field gradients and quadrupole couplings", "method": {"name": "r²SCAN", "program": "dft", "known_error": "In our tests on 74 crystals, 83 quadrupole couplings of various elements lay typically 10% from the measured ones, and within 25% four times in five, though small ones can be far off."}, "notes": ["The gradients are for atoms at rest. Vzz is the tensor's principal value of largest size. A coupling is the size of eQVzz/h, for the isotope's tabulated quadrupole moment Q (Stone, IAEA, INDC(NDS)-0833, 2021). A site's number counts its element's sites in the structure's order."], "caution": "Some of these results are doubtful; see the notes after them.", "values": {"sites": {"Sc": {"Vzz_1e21_V_per_m2": 0.54, "asymmetry": 0.0, "isotope": "45Sc", "quadrupole_coupling_size_MHz": 2.85, "highest_NQR_line_MHz": 0.61}, "Zr": {"Vzz_1e21_V_per_m2": -0.22, "asymmetry": 0.0, "isotope": "91Zr", "quadrupole_coupling_size_MHz": 0.94, "highest_NQR_line_MHz": 0.282}, "Ga1": {"Vzz_1e21_V_per_m2": 6.46, "asymmetry": 0.0, "Vzz_axis": "along c", "isotope": "69Ga", "quadrupole_coupling_size_MHz": 26.7, "highest_NQR_line_MHz": 13.4}, "Ga2": {"Vzz_1e21_V_per_m2": 7.74, "asymmetry": 0.03, "Vzz_axis": "at right angles to c", "isotope": "69Ga", "quadrupole_coupling_size_MHz": 32.0, "highest_NQR_line_MHz": 16.0}, "Ga3": {"Vzz_1e21_V_per_m2": 8.11, "asymmetry": 0.0, "Vzz_axis": "along c", "isotope": "69Ga", "quadrupole_coupling_size_MHz": 33.5, "highest_NQR_line_MHz": 16.8}, "Ga4": {"Vzz_1e21_V_per_m2": 7.12, "asymmetry": 0.03, "Vzz_axis": "at right angles to c", "isotope": "69Ga", "quadrupole_coupling_size_MHz": 29.5, "highest_NQR_line_MHz": 14.7}}}, "structure": {"cell": {"a": 4.074, "c": 12.304}, "sites": [["Sc", "1a", 0, 0, 0], ["Zr", "2g", 0, 0, 0.3336], ["Ga", "1c", 0.5, 0.5, 0], ["Ga", "2e", 0, 0.5, 0.5], ["Ga", "2h", 0.5, 0.5, 0.3322], ["Ga", "4i", 0, 0.5, 0.1643]], "relaxed_in": "r²SCAN", "starting_structure": "a calculated one from the Alexandria database"}, "ground_state": {"method": "r²SCAN", "program": "dft", "energy_above_hull_meV_per_atom": 22, "magnetic_order": "none"}, "notes_on_the_results": {"notes": ["By Löwdin's projections, Ga2's p orbital along the axis of Vzz holds 0.59 electrons, and the two across it 0.75 each on average; Ga3's p orbital along the axis of Vzz holds 0.58 electrons, and the two across it 0.75 each on average; Ga4's p orbital along the axis of Vzz holds 0.59 electrons, and the two across it 0.76 each on average. These counts move charge from anions to cations, so they compare only between sites with like neighbours, and to about 0.03 electron. In our tests an imbalance of under 0.2 electron followed the gradient poorly.", "At Sc and Zr, a coarser mesh of k-points may change the gradient by up to a quarter, or by 0.04 × 10²¹ V/m² where it is small."]}, "run_times": {"this_property": ["r²SCAN single point with electric field gradients (12 atoms, 968 k-points): 12 s on 16 vCPUs (AMD EPYC).", "r²SCAN single point with electric field gradients (12 atoms, 432 k-points): 25 s on 4 vCPUs (AMD EPYC).", "r²SCAN single point (12 atoms, 432 k-points): 31 s on 4 vCPUs (AMD EPYC).", "Together these used 6.9 vCPU-minutes."]}}